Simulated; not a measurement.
{"formula": "NaCdAs", "space_group": "Pnma", "property": "point defect", "of": {"defect": "Cd on As's site"}, "method": {"name": "r²SCAN supercell at one k-point, searched from several starting structures in PBEsol, corrected for its size, and set against HSE06's band edges", "program": "VASP 6.6.1, with our DFT code for the band edges and the permittivity, and pydefect 0.10.1 for the correction", "known_error": "This sort of defect wasn't checked systematically, but donors' levels deeper than 0.1 eV were 0.4 eV from measured ones on average, and anion vacancies' 0.6 eV; formation energies were 0.5 eV off for Schottky and Frenkel pairs, nearly all in halides, and a like calculation of neutral oxygen vacancies was 0.8 eV off; those tests had no host whose gap r²SCAN closes."}, "notes": ["Charges from +1 to −3 were calculated, in a supercell of 48 atoms whose images lie 11.1 Å apart. There, at one mean-value k-point, away from Γ, VASP relaxed 17 defect structures with PBEsol, and then, with r²SCAN, the best at each charge that the defect held. A relaxation stops, often at its first step in the second functional, once it is predicted to gain under 4 meV more in the first or 8 meV in the second, and that gain is counted. One that runs out of steps may have up to 50 meV left. The size correction (after Kumagai and Oba) uses a static permittivity of 22, from our DFT code's perturbation theory with r²SCAN. That functional gives this crystal a direct gap of only 0.09 eV, so the permittivity is a rough one, from a coarse k-mesh that avoids the points of high symmetry.", "Aligned by the mean electrostatic potential, HSE06's valence-band top lies 0.16 eV below r²SCAN's, and its conduction-band bottom 0.01 eV below r²SCAN's, whose gap is 0.08 eV with the supercell's settings. Unless it is said below, a deep level stays put while those edges move, so its depth changes by that edge's shift."], "caution": "Some of these results are doubtful; see the notes after them.", "values": {"host_band_gap_eV": 0.23, "stable_charges": [1, 0], "transition_levels": [{"charges": "+1/0", "above_valence_band_eV": 0.23, "below_conduction_band_eV": 0.0, "kind": "shallow donor"}], "formation_energy_with_fermi_level_at_valence_band_top_eV": {"+1": 0.72, "0": 0.95}, "formation_energy_with_fermi_level_in_mid_gap_eV": 0.84, "growth_for_these_energies": {"favours_the_defect": "most", "chemical_potentials_from_elements_at_0_K_eV": {"Cd": -0.05, "As": -1.11}, "in_equilibrium_with": ["solid Na₃As from the Materials Project", "solid Na₂Cd₁₁ from the Materials Project"]}, "opposite_growth": {"chemical_potentials_from_elements_at_0_K_eV": {"Cd": -0.49, "As": -0.12}, "in_equilibrium_with": ["solid NaAs from the Materials Project", "solid Na₃As₇ from the Materials Project"], "adds_to_formation_energy_eV": 1.43}}, "structure": {"cell": {"a": 7.549, "b": 4.461, "c": 8.071}, "sites": [["Na", "4c", 0.018, 0.25, 0.1741], ["Cd", "4c", 0.1507, 0.25, 0.5749], ["As", "4c", 0.2782, 0.25, 0.8912]], "relaxed_in": "r²SCAN", "starting_structure": "a measured one from the Crystallography Open Database"}, "ground_state": {"method": "r²SCAN", "program": "our DFT code", "energy_above_hull_meV_per_atom": 0, "magnetic_order": "none"}, "notes_on_the_results": {"notes": ["The level (+1/0) is shallow: no deeper state of its electron was found by a search that began in PBEsol, and a hydrogen-like model with a calculated band mass of 0.056 free-electron masses binds it by under 0.01 eV.", "At a charge of +1, it has 4 Cd at 2.74 to 3.09 Å and 5 Na at 3.21 to 3.34 Å, where As had 4 Cd at 2.73 to 2.82 Å and 5 Na at 3.01 to 3.23 Å.", "With the Fermi level at the valence-band top, the formation energy is 1.84 eV at a charge of −1, 2.97 eV at −2 and 4.36 eV at −3. By these runs those charges are never stable, and in a larger cell the defect may not keep them.", "With so narrow a gap in r²SCAN the bands are far from parabolic, so the band mass is rough, and so is a shallow level's depth. Only the nearest neighbours are listed, so longer bonds may be left out.", "The remaining notes are on the crystal's structure and ground state.", "Learned potentials relaxed some other structures of this formula and put them higher, and DFT didn't calculate them, so one may still be lower.", "In r²SCAN, a gap as narrow as this crystal's is often half the real one, or less."]}, "run_times": {"this_property": ["Our DFT code, r²SCAN single point (12 atoms, 45 k-points): 13 s on 4 vCPUs (AMD EPYC).", "Our DFT code, HSE06 single point (12 atoms, 54 k-points): 41 s on 16 vCPUs (AMD EPYC).", "Our DFT code, HSE06 single point with band energies, 2 runs (12 atoms, 54 k-points, bands at 4 k-points): 80 to 98 s each on 16 vCPUs (AMD EPYC).", "Our DFT code, r²SCAN single point with band energies (12 atoms, 72 k-points, bands at 4 k-points): 19 s on 4 vCPUs (Intel Xeon).", "Our DFT code, r²SCAN DFPT permittivity and Born charges with their ground state (12 atoms, 45 k-points): 3.4 min on 16 vCPUs (AMD EPYC).", "Our DFT code, r²SCAN DFPT Γ-point phonons with their ground state (12 atoms, 45 k-points): 11 min on 16 vCPUs (AMD EPYC).", "pydefect, finite-size charge corrections, 21 runs: 2 to 4 s each on 4 vCPUs (Intel Xeon), summing to 55 s.", "Its runs, timed or not, include those on the perfect crystal, and any on an element, but not those behind its hull of competing phases."]}}